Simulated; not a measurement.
{"formula": "KUI2Br8", "space_group": "P-1", "property": "band gap", "method": {"name": "HSE06, without phonons or spin–orbit coupling", "program": "dft", "known_error": "We have no test on such magnets, and in our tests on four magnetic dioxides of actinides HSE06 missed the measured gap by 0.3 eV on average."}, "notes": ["The least direct gap is taken within one spin.", "HSE06's band edges were sought on its k-mesh, at points where the ground state's bands lie at or near their edges, and where its own levels pointed to a narrower gap. So a place that symmetry doesn't fix is usually taken from those bands, and is only rough.", "Spin–orbit coupling, which is left out, splits a partly filled f shell, and may change this gap markedly.", "Coordinates of k are in the reciprocal axes of the conventional cell.", "The remaining notes are on the crystal's structure and ground state.", "A partly filled 5f shell has several states in r²SCAN, and a calculation can end in one that is up to 0.1 eV per atom above the lowest, with another gap and another ranking of the magnetic orders.", "The ground state's moments on uranium are the spins alone, without the orbital moments that spin–orbit coupling brings. The real moments on uranium, and their order, may be quite different, or they may vanish.", "r²SCAN puts the filled 5f levels of uranium too high and the empty ones too low, so the real gap may be much wider than r²SCAN's, as it was by 1.5 to 2 eV in our tests of three dioxides.", "r²SCAN+rVV10 can choose the wrong magnetic order, or give one to a crystal that really has none."], "caution": "The crystal's structure or ground state is in some doubt; see the notes after the results.", "values": {"band_gap_eV": 2.01, "gap_type": "indirect", "valence_top_at": "near k = (0.16, 0.18, −0.53)", "conduction_bottom_at": "zone-boundary point k = (0, 0.5, −0.5)", "least_direct_gap_eV": 2.04, "least_direct_gap_at": "zone-boundary point k = (0, 0.5, −0.5)", "band_gap_with_spin_orbit_eV": null}, "structure": {"cell": {"a": 6.756, "b": 8.35, "c": 9.016, "alpha": 102.45, "beta": 88.68, "gamma": 105.29}, "sites": [["K", "1a", 0, 0, 0], ["U", "1b", 0, 0, 0.5], ["I", "2i", 0.4581, 0.519, 0.7618], ["Br", "2i", 0.0576, 0.7792, 0.6598], ["Br", "2i", 0.1051, 0.8038, 0.2519], ["Br", "2i", 0.3994, 0.1825, 0.5523], ["Br", "2i", 0.4941, 0.1929, 0.052]], "relaxed_in": "r²SCAN+rVV10", "starting_structure": "a calculated one from the Alexandria database"}, "ground_state": {"method": "r²SCAN+rVV10", "program": "dft", "energy_above_hull_meV_per_atom": 42, "band_gap_eV": 1.13, "band_gap_with_spin_orbit_eV": 0.91, "magnetic_order": "ferromagnetic", "kind_of_order_is_decided_in_this_method": false}, "notes_on_the_results": {"notes": ["At their nearest, the two edges' k-points lie 0.27 Å⁻¹ apart.", "Both edges belong to the majority spin.", "HSE06 with spin–orbit coupling isn't set up here for magnets. The change that the coupling makes in r²SCAN+rVV10 would leave a gap of 1.78 eV, but what it does to this partly filled shell there needn't hold in HSE06.", "The remaining notes are on the crystal's structure and ground state.", "The magnetic order is undecided, since the lowest states are too close to rank with confidence."]}, "run_times": {"this_property": ["HSE06 single point with band energies (12 atoms, 18 k-points, bands at 10 k-points, spin-polarised): 14 min on 16 vCPUs (Intel Xeon).", "PBEsol+U single point, 2 runs (12 atoms, 8 k-points, spin-polarised): 39 to 50 s each on 4 vCPUs (Intel Xeon).", "PBEsol+U search for the lowest filling of the orbitals (12 atoms, 8 k-points, spin-polarised, light settings): 5.0 min on 4 vCPUs (Intel Xeon).", "HSE06 single point with band energies, with its SCF unconverged, 2 runs (12 atoms, 18 k-points, bands at 10 k-points, spin-polarised): 2.1 to 5.5 min each on 16 vCPUs (Intel Xeon).", "Together these used 6.1 vCPU-hours."]}}